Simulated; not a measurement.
{"formula": "UBiSb", "space_group": "P4/nmm", "property": "Mössbauer parameters", "of": {"nucleus": "121Sb"}, "method": {"name": "r²SCAN+rVV10", "program": "dft", "known_error": "In our tests its isomer shifts missed 16 measured ones by 0.5 mm/s on average, and its quadrupole couplings missed 83 measured ones of various elements, three of them Sb's, by 10% in the median."}, "notes": ["The parameters are for atoms at rest. Velocities are for the γ ray of 37.13 keV. The coupling is eQVzz, for the ground level's tabulated quadrupole moment Q of −543 mb (Stone, IAEA, INDC(NDS)-0833, 2021).", "The hyperfine field rests on the calculated magnetic order, leaves out its orbital and dipolar parts, and isn't given as a value. At Sb in Pd₂MnSb it was 15% too large (Phys. Rev. C 13, OSTI 7362589).", "The isomer shift is against InSb, from the density at the nucleus by a straight line that is fitted to the measured shifts of 16 sites. In our tests that line put InSb itself at +0.47 mm/s, and not at zero. How well it ranks similar crystals hasn't been tested.", "Spin–orbit coupling is left out, which can move the gradients at and beside U, Bi and Sb. In our tests it moved some heavy elements' by next to nothing, and Bi's in Bi₂Se₃ by over half.", "The gradients are those of the magnetic state, whose order, uneven filling of the orbitals or slight distortion can give a site a gradient or an asymmetry that the structure's symmetry forbids.", "The remaining notes are on the crystal's structure and ground state.", "A partly filled 5f shell has several states in r²SCAN, and a calculation can end in one that is up to 0.1 eV per atom above the lowest, with another gap and another ranking of the magnetic orders. In our tests, r²SCAN's volumes for metals with moments on uranium ran from 4% too small to 7% too large.", "DFT can miss strong correlation in the 5f bands of uranium, so the real states at the Fermi level may be quite different.", "r²SCAN+rVV10 can give a metal moments that are too large, or that the real one lacks, and can choose the wrong order."], "caution": "The crystal's structure or ground state is in some doubt; see the notes after the results.", "values": {"sites": {"Sb": {"isomer_shift_mm_per_s": 0.57, "quadrupole_coupling_mm_per_s": -4.71, "Vzz_1e21_V_per_m2": 10.8, "asymmetry": 0.67, "Vzz_axis": "along c (towards a neighbouring U)", "contact_hyperfine_field_T": null}}}, "structure": {"origin_choice": 2, "cell": {"a": 4.417, "c": 8.979}, "sites": [["U", "2c", 0.25, 0.25, 0.2932], ["Bi", "2a", 0.75, 0.25, 0], ["Sb", "2c", 0.25, 0.25, 0.6439]], "relaxed_in": "r²SCAN+rVV10", "starting_structure": "a calculated one from the Materials Project"}, "ground_state": {"method": "r²SCAN+rVV10", "program": "dft", "energy_above_hull_meV_per_atom": 22, "magnetic_order": "antiferromagnetic"}, "notes_on_the_results": {"notes": ["At Sb the calculation gives a contact hyperfine field of size 2.8 T.", "By Löwdin's projections, Sb's valence shell holds 1.51 s and 3.51 p electrons, of which the p orbital along the axis of Vzz holds 1.12 electrons, and the two across it 1.20 each on average. These counts move charge from anions to cations, so they compare only between sites with like neighbours, and to about 0.03 electron. In our tests an imbalance of under 0.2 electron followed the gradient poorly. In a few test crystals an s electron was worth about −19 mm/s of shift, and a p electron +1.", "The remaining notes are on the crystal's structure and ground state.", "The ground state's moments on uranium are the spins alone, without the orbital moments that spin–orbit coupling brings. The real moments on uranium, and their order, may be quite different, and in many such metals they vanish.", "In its magnetic order, a distortion strains the crystal by up to 1.5% and shifts atoms by up to 0.03 Å, which is averaged out in the structure that is given."]}, "run_times": {"this_property": ["r²SCAN+rVV10 single point with electric field gradients, 2 runs (12 atoms, spin-polarised): 3.8 min (252 k-points) and 6.6 min (500 k-points) on 16 vCPUs (AMD EPYC).", "r²SCAN+rVV10 single point (12 atoms, 252 k-points, spin-polarised): 5.2 min on 16 vCPUs (AMD EPYC).", "Together these used 4.2 vCPU-hours."]}}